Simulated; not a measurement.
{"formula": "La2Pd5Cu5", "space_group": "Pmmm", "property": "electric field gradients and quadrupole couplings", "method": {"name": "r²SCAN", "program": "dft", "known_error": "In our tests on 74 crystals, 83 quadrupole couplings of various elements lay typically 10% from the measured ones, and within 25% four times in five, though small ones can be far off."}, "notes": ["The gradients are for atoms at rest. Vzz is the tensor's principal value of largest size. A coupling is the size of eQVzz/h, for the isotope's tabulated quadrupole moment Q (Stone, IAEA, INDC(NDS)-0833, 2021). A site's number counts its element's sites in the structure's order."], "caution": "Some of these results are doubtful; see the notes after them.", "values": {"sites": {"La1": {"Vzz_1e21_V_per_m2": 11.2, "asymmetry": 0.14, "isotope": "139La", "quadrupole_coupling_size_MHz": 55.6, "highest_NQR_line_MHz": 11.9}, "La2": {"Vzz_1e21_V_per_m2": 12.3, "asymmetry": 0.02, "isotope": "139La", "quadrupole_coupling_size_MHz": 61.4, "highest_NQR_line_MHz": 13.1}, "Pd1": {"Vzz_1e21_V_per_m2": null}, "Pd2": {"Vzz_1e21_V_per_m2": null}, "Pd3": {"Vzz_1e21_V_per_m2": null}, "Cu1": {"Vzz_1e21_V_per_m2": 5.22, "asymmetry": 0.67, "Vzz_axis": "along b", "isotope": "63Cu", "quadrupole_coupling_size_MHz": 27.8, "highest_NQR_line_MHz": 14.9}, "Cu2": {"Vzz_1e21_V_per_m2": 5.08, "asymmetry": 0.67, "Vzz_axis": "at 58° to its shortest bond (to Cu)", "isotope": "63Cu", "quadrupole_coupling_size_MHz": 27.0, "highest_NQR_line_MHz": 14.5}}}, "structure": {"cell": {"a": 4.325, "b": 5.119, "c": 9.156}, "sites": [["La", "1a", 0, 0, 0], ["La", "1g", 0, 0.5, 0.5], ["Pd", "1d", 0.5, 0, 0.5], ["Pd", "2q", 0, 0, 0.3207], ["Pd", "2r", 0, 0.5, 0.1651], ["Cu", "1f", 0.5, 0.5, 0], ["Cu", "4v", 0.5, 0.2507, 0.2436]], "relaxed_in": "r²SCAN", "starting_structure": "a calculated one from the Alexandria database"}, "ground_state": {"method": "r²SCAN", "program": "dft", "energy_above_hull_meV_per_atom": 9, "magnetic_order": "none"}, "notes_on_the_results": {"notes": ["In 10²¹ V/m², Vzz comes out as +9.69 (asymmetry 0.96) at Pd1, −9.66 (asymmetry 0.51) at Pd2 and −8.59 (asymmetry 0.07) at Pd3. That isn't given as a value, since it's what is left of large parts that cancel, on which our codes have disagreed.", "By Löwdin's projections, Cu1's d orbitals hold 9.76 electrons, and dxy + dx²−y² − (dxz + dyz)/2 − dz² is −0.02, with z along the axis of Vzz; Cu2's d orbitals hold 9.76 electrons, and dxy + dx²−y² − (dxz + dyz)/2 − dz² is −0.02, with z along the axis of Vzz. These counts move charge from anions to cations, so they compare only between sites with like neighbours, and to about 0.03 electron. A positive imbalance makes Vzz more positive, but uneven p orbitals, which aren't counted, often outweigh it.", "At La1 and La2, a coarser mesh of k-points may change the gradient by up to a quarter, or by 0.04 × 10²¹ V/m² where it is small.", "Where the asymmetry is near 1, Vzz's sign and axis say little."]}, "run_times": {"this_property": ["r²SCAN single point with electric field gradients, 2 runs (12 atoms): 21 s (448 k-points) and 41 s (900 k-points) on 16 vCPUs (AMD EPYC).", "r²SCAN single point (12 atoms, 448 k-points): 30 s on 16 vCPUs (AMD EPYC).", "Together these used 25 vCPU-minutes."]}}